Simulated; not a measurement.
{"formula": "TiSnS2", "space_group": "R-3m", "property": "orbital make-up of the electronic states", "method": {"name": "r²SCAN, with Löwdin's projections of the states", "program": "our DFT code", "known_error": "In our tests on 61 crystals, our DFT code and VASP agreed within 0.05 eV on a centre and 1 point on a share nine times in ten, but another choice of orbitals often changes a share by 10 to 60% of itself, and typically moves a centre by 0.1 eV, or by 0.3 for an early metal's d and 0.7 for a metal's p."}, "notes": ["Our DFT code projects the states on free atoms' orbitals, made orthogonal by Löwdin's method, and our own script averages over energy, so counts and shares are approximate.", "A shell's centre is the mean energy of the middle 80% of its filled states, over all its element's atoms, and its marks are the means around their 10% and 90% points. Its count includes its share of the bonds, so a formally empty shell has one too.", "Energies are from the Fermi level, and states are counted down to −17 eV. A shell may have gaps between its marks, so its centre is a mean and needn't be a level. Weight in a distant band can pull a mark far out, and the centre too.", "Densities of states are of both spins, and are converged to about 5%, except beside narrow peaks and in dips. Those at the Fermi level are averaged over about 0.1 eV, so beside a steep edge they take in its tail.", "The rest of the states lies in shells that aren't named, such as most elements' outer s, or in no orbital, as between the atoms. Most metals' empty p shells aren't projected on, so their neighbours' counts and shares take in part of that weight.", "These states are calculated without spin–orbit coupling, which would split Sn 5p."], "values": {"filled_shells": {"Ti 3d": {"electrons_per_atom": 2.8, "centre_eV": -3.33, "lower_mark_eV": null, "upper_mark_eV": -0.2}, "Sn 5s": {"electrons_per_atom": 1.7, "centre_eV": -6.54, "lower_mark_eV": -9.2, "upper_mark_eV": -1.8}, "Sn 5p": {"electrons_per_atom": 2.0, "centre_eV": null, "lower_mark_eV": null, "upper_mark_eV": -0.5}, "S 3p": {"electrons_per_atom": 4.6, "centre_eV": -4.02, "lower_mark_eV": -6.0, "upper_mark_eV": -2.2}}, "states_at_the_fermi_level_per_eV_per_atom": 0.57, "mean_states_per_eV_per_atom_in_ranges_from_the_fermi_level": {"−1.5 to 0 eV": 0.26, "−0.3 to 0 eV": 0.54, "0 to 0.3 eV": 0.59, "0 to 1.5 eV": 0.78}, "shares_at_the_fermi_level_percent": {"Ti 3d": 63, "Sn 5p": 19, "S 3p": 10, "Sn 5s": 4, "the rest": 5}, "states_at_the_fermi_level_per_eV_per_atom_of_its_element": {"Ti 3d": 1.44, "Sn 5s": 0.08, "Sn 5p": 0.44, "S 3p": 0.11}}, "structure": {"cell": {"a": 3.397, "c": 25.475}, "sites": [["Ti", "3a", 0, 0, 0], ["Sn", "3b", 0, 0, 0.5], ["S", "6c", 0, 0, 0.3897]], "relaxed_in": "r²SCAN", "starting_structure": "a calculated one from the Alexandria database"}, "ground_state": {"method": "r²SCAN", "program": "our DFT code", "energy_above_hull_meV_per_atom": 35, "magnetic_order": "none"}, "notes_on_the_results": {"notes": ["Part of Sn 5p lies far down, among the s bands, which pull its lower mark down to −9.3 eV, and can pull its centre too, which comes out at −3.45 eV, so neither is given as a value.", "Part of Ti 3d lies far down, among the s bands, which pull its lower mark down to −8.3 eV, so that isn't given as a value.", "Within 1.5 eV of the Fermi level the density of states, per eV and atom and averaged over about 0.1 eV, is highest (1.27) at +1.30 eV. Within 1.5 eV of the Fermi level it is lowest (0.13) at −0.85 eV."]}, "run_times": {"this_property": ["Our DFT code, r²SCAN single point with density of states (4 atoms, 12×12×12 k-mesh, 22×22×22 k-mesh for the density of states): 13 s on 16 vCPUs (AMD EPYC)."]}}